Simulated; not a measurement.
{"formula": "Gd2CoAl4Ge2", "space_group": "I4/mmm", "property": "magnetic moments under pressure", "method": {"name": "r²SCAN, from cells of slightly less and more volume with the shape and atoms relaxed, at 0 K", "program": "dft", "known_error": "In our tests of r²SCAN on three strongly magnetic metals, the net moment's fall with pressure was within 12% of the measured one in two of them, but three times too small in YFe₂, and in 29 crystals whose d ln m/d ln V was 1 or more, another meta-GGA found no magnetic order in half, and typically differed by a factor of two in the rest."}, "notes": ["The remaining notes are on the crystal's structure and ground state.", "r²SCAN can choose the wrong magnetic order in a metal."], "values": {"log_moment_slope_with_log_volume": 0.02, "hydrostatic_bulk_modulus_GPa": 96.2}, "structure": {"cell": {"a": 4.133, "c": 19.53}, "sites": [["Gd", "4e", 0, 0, 0.1837], ["Co", "2a", 0, 0, 0], ["Al", "8g", 0, 0.5, 0.065], ["Ge", "4e", 0, 0, 0.3387]], "relaxed_in": "r²SCAN", "starting_structure": "a calculated one from the Materials Project"}, "ground_state": {"method": "r²SCAN", "program": "dft", "energy_above_hull_meV_per_atom": 0, "magnetic_order": "antiferromagnetic"}, "notes_on_the_results": {"notes": ["With 2% less and more volume (steps of 0.02 in ln V), and the shape and atoms relaxed, in the same magnetic order, the pressure changes by +2.01 and −1.84 GPa, which is a bulk modulus of 96.2 GPa. Each 1% of volume changes a by 0.33% and c by 0.35%.", "The integral of the spin density's size, which is 1.67 μB per atom, changes by −0.04% when squeezed and by +0.04% when stretched, so d ln m/d ln V is 0.02."]}, "run_times": {"this_property": ["r²SCAN relaxation in a fixed cell, 6 runs (18 atoms, 280 k-points, spin-polarised): from 36 s (2 steps) to 53 s (4 steps) on 16 vCPUs (AMD EPYC), summing to 4.3 min."]}}